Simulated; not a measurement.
{"property": "adsorption energy", "adsorbate": "HF", "adsorbate_name": "hydrogen fluoride", "adsorbate_formula": "HF", "surface": "bare C54-TiSi₂(001)", "series": ["Adsorption of the hydrides of C, N, O and F on bare C54-TiSi₂(001), changing the element", "Adsorption of the hydrogen halides on bare C54-TiSi₂(001), changing the halogen", "Adsorption of fluorinating gases on bare C54-TiSi₂(001), changing the gas", "Adsorption of HF on bare silicides and aluminides, changing the compound"], "definition": "The energy of the slab with one adsorbate, less those of the relaxed clean slab and the free adsorbate, so that a negative one means binding. It has no zero-point, thermal or spin–orbit term.", "method": "Plane-wave PAW DFT, with a dipole correction and Gaussian smearing of 0.2 eV, extrapolated to none. r²SCAN+rVV10 relaxed the slabs at a cutoff of 570 eV with a shifted 2×2 mesh, and their energies are single points with a Γ-centred 3×3 mesh. rev-vdW-DF2, vdW-DF2, optB88-vdW and RPBE each relaxed the lowest structure and its references again, with no search of its own (so a looser form may be lower in it) and with the slab scaled to its own lattice, at 510 eV (570 for vdW-DF2 and optB88-vdW). The free adsorbate is in a box, at Γ with 0.01 eV of smearing. The DFT code's cutoffs are the middle of a smooth edge, and its single points have its search for lower electronic states. The slab's runs have no spin.", "slab": "The slab was cut from the bulk crystal, with 4 atomic layers. The lowest 2 are held at the bulk's places. Its cell has 32 Ti and 64 Si, and one adsorbate on one side, which is 0.64 per nm².", "search": "The learned potential PET-MAD with D3 and another learned potential proposed poses from 208 starts and 24 further moves. DFT took a few steps in 10 trials, and went on to relax 3. The search was for the whole molecule, and didn't look for its reactions, whose products may lie much lower. Starts were put in contact, so a barrier may lie between the gas and a structure here.", "known_errors": "This sort of face wasn't checked against measurements. On others r²SCAN+rVV10 mostly bound small adsorbates too strongly, with mean errors of 23% for atoms, radicals and CO on bare metals, 31% for other molecules there and 41% on bare conducting compounds. Against the RPA on its own structures, on Cu, Ru, Mo and TiN, r²SCAN+rVV10 bound molecules more strongly by 0.42 eV on average (44%, in 38 cases), and atoms and radicals by 0.45 eV (12%, in 17). rev-vdW-DF2 did so by 21% and 13%. In 70 random cases, two searches that were at least as thorough as this one differed by over 0.05 eV in five (by up to 1.2 eV, or about 50%), and in a sixth only one of them found a minimum with the molecule whole. So a lower structure is missed in a few per cent or more. In 25 cases, 1.3 to 2 times the area moved the energy by 0.02 eV on average (1%), and 0.19 at most. On ten metallic faces two more held layers moved CO's and O's energies by 0.06 eV on average (2%), and by 0.13 at most.", "notes": ["This four-layer slab takes a slight (2×1) distortion, which is calculated and not a measured one.", "The energies here count from a higher, metastable form."], "adsorption_energy_eV": {"r²SCAN+rVV10": -0.73, "rev-vdW-DF2": -0.64, "vdW-DF2": null, "optB88-vdW": -0.71, "RPBE": -0.36}, "why_null": {"vdW-DF2": "The slab doesn't keep its form in that functional, where atoms of the clean one moved by up to 1.1 Å."}, "agreement": "The 4 functionals agree on the sign. They span 0.37 eV, or 51% of r²SCAN+rVV10's value.", "log10_of_the_desorption_rate_per_s": {"about": "Only an estimate, which takes the binding energy for the barrier. Its prefactor of 1e15 per second is assumed, and could be off by two or three powers of ten. Each 0.1 eV of error in the energy is about another, and r²SCAN+rVV10 mostly binds too strongly, so the true rate is probably higher, and may lie outside the range. A reaction may come first.", "150 °C": {"r²SCAN+rVV10": 6, "range_over_the_functionals": [6, 11]}, "300 °C": {"r²SCAN+rVV10": 9, "range_over_the_functionals": [9, 12]}}, "in_r²SCAN+rVV10": {"geometry": {"about": "A bond here is a distance within 0.4 Å of the sum of two covalent radii, or 0.3 Å with H.", "binding": "Its F is bonded to 1 Ti of the surface.", "bonds_to_the_surface": {"adsorbate F to surface Ti": {"ang": [2.19], "bond_index_ICOBI": [0.21]}}, "height_of_its_lowest_F_over_the_outermost_Si_and_Ti_ang": 2.22, "its_most_changed_bonds_free_and_adsorbed_ang": {"F–H": [[0.921, 0.982]]}, "largest_move_in_the_slab_but_for_H_ang": {"Si": 0.11}, "shortest_distance_to_its_periodic_images_ang": 11.79}, "parts_of_the_energy_eV": {"straining_the_slab": 0.04, "straining_the_adsorbate": 0.09, "joining_the_two_in_those_shapes": -0.86}, "rVV10's_term_within_the_whole_eV": -0.09, "bader_charges_e": {"net_on_the_adsorbate's_atoms": -0.13, "at_its_closest_bonds_before_and_after": {"adsorbate F": [-0.72, -0.77], "surface Ti": [1.23, 1.33]}}, "dipole_of_the_free_adsorbate_debye": 1.79, "work_function_clean_and_covered_eV": [3.84, 3.88], "d_band_centre_of_the_clean_site_from_the_fermi_level_eV": {"Ti": 0.96}, "vibrations": {"about": "Harmonic and unscaled. The slab is fixed but for atoms bonded to the adsorbate (unless 6.5 or more times as heavy as their partner), so some modes are partly the slab's. The zero-point change is with all of it fixed. The adsorbed list has only modes with over 12% of their kinetic energy on the adsorbate. Modes against the surface are rough, and those under 100 cm⁻¹ aren't listed.", "free_per_cm": [4092], "adsorbed_per_cm": [2833, 686, 464, 278, 184, 168, 125], "change_of_zero_point_energy_on_adsorption_eV": 0.02}, "structure": {"about": "In Å, from the slab's nearest atom, with z along the outward normal.", "cell_ang": [[12.547, 0.0, 0.0], [-1.763, 12.492, 0.0], [0.0, 0.0, 23.0]], "adsorbate": ["F -0.22 -0.23 2.17", "H -0.99 -0.79 1.92"], "nearest_atoms_of_the_slab": ["Ti 0.00 0.00 0.00", "Si -1.97 -1.88 0.07", "Si -2.82 0.48 -0.04", "Si 0.89 -2.73 0.02", "Si -0.85 2.45 -0.08", "Si 2.70 -0.70 -0.09", "Si 1.67 2.36 -0.08", "Ti -4.67 -1.48 -0.08", "Ti -1.04 -4.59 -0.07", "Ti -2.30 -0.74 -2.21"]}}, "as_the_other_functionals_relaxed_it": {"rev-vdW-DF2": {"lattice_longer_by_percent": 0.6, "bond_from_its_F_to_Ti_ang": 2.22}, "optB88-vdW": {"lattice_longer_by_percent": 1.0, "bond_from_its_F_to_Ti_ang": 2.22}, "RPBE": {"lattice_longer_by_percent": 1.3, "bond_from_its_F_to_Ti_ang": 2.32}}, "orbital_levels_from_the_vacuum_eV": {"about": "An empty level within 1.2 eV of the vacuum is left out.", "r²SCAN+rVV10": {"free_adsorbate": {"highest_filled": -10.07}}}, "runs_below": "They are those on the slab with its adsorbate, and any that ran out of memory. The references' had like inputs, and are left out with their warnings. The first steps were stopped after six on purpose, which the DFT code can call a failure.", "run_times": ["relaxations with a learned potential, and not DFT (98 atoms): 28 s on one shared H100.", "search for poses with the learned potential PET-MAD-S 1.6.0 and D3 (98 atoms): 496 s on 16 vCPUs (Intel Xeon).", "r²SCAN+rVV10 first steps from several poses in the DFT code, 3 runs (98 atoms): 393 to 804 s each on 8 vCPUs (AMD EPYC).", "r²SCAN+rVV10 relaxation, 2 runs (98 atoms): 265 to 637 s each on 8 vCPUs (AMD EPYC).", "r²SCAN+rVV10 forces at displaced structures, for vibrations, in the DFT code (98 atoms): 1,188 s on 8 vCPUs (AMD EPYC).", "run in the DFT code that needed more memory, 2 runs: 355 to 457 s each on 8 vCPUs (AMD EPYC).", "r²SCAN+rVV10 single point (98 atoms): 256 s on 16 vCPUs (AMD EPYC).", "rev-vdW-DF2 relaxation (98 atoms): 139 s on 8 vCPUs (AMD EPYC).", "rev-vdW-DF2 single point (98 atoms): 72 s on 8 vCPUs (AMD EPYC).", "vdW-DF2 relaxation (98 atoms): 420 s on 8 vCPUs (AMD EPYC).", "vdW-DF2 single point (98 atoms): 105 s on 8 vCPUs (AMD EPYC).", "optB88-vdW relaxation (98 atoms): 275 s on 8 vCPUs (AMD EPYC).", "optB88-vdW single point (98 atoms): 91 s on 8 vCPUs (AMD EPYC).", "RPBE relaxation (98 atoms): 160 s on 8 vCPUs (Intel Xeon).", "RPBE single point (98 atoms): 92 s on 8 vCPUs (AMD EPYC)."]}